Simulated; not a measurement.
{"formula": "Ag2BiSbSe4", "space_group": "Imma", "property": "self-trapping of a carrier as a small polaron", "of": {"carrier": "hole"}, "method": {"name": "r²SCAN supercell at one k-point, searched from several distortions in PBEsol, with the carrier's self-interaction avoided by taking its energy from an orbital of the distorted, neutral cell and its forces from a run with a twentieth of it", "program": "VASP 6.6.1, with our DFT code for the permittivities", "known_error": "In 34 cases in oxides and halides, of which only three were free holes, it agreed with measurement on whether a carrier traps itself."}, "notes": ["Only a few of the crystal's bonds and sites were distorted, so a trap elsewhere isn't ruled out.", "The values leave out spin–orbit coupling.", "The remaining notes are on the crystal's structure and ground state.", "r²SCAN puts Cu's and Ag's filled d levels too high, so such a compound's gap is typically 0.6 to 1.1 eV too narrow, and can close."], "values": {"trapping_energy_eV": 0.0}, "structure": {"cell": {"a": 8.181, "b": 8.224, "c": 11.604}, "sites": [["Ag", "4a", 0, 0, 0], ["Ag", "4c", 0.25, 0.25, 0.25], ["Bi", "4b", 0, 0, 0.5], ["Sb", "4d", 0.25, 0.25, 0.75], ["Se", "8h", 0, 0.0015, 0.246], ["Se", "8i", 0.2419, 0.25, 0.0007]], "relaxed_in": "r²SCAN", "starting_structure": "a calculated one from the Alexandria database"}, "ground_state": {"method": "r²SCAN", "program": "our DFT code", "energy_above_hull_meV_per_atom": 18, "magnetic_order": "none"}, "notes_on_the_results": {"notes": ["The supercell has 64 atoms, and its images lie 11.6 Å apart. In that cell, at one mean-value k-point, away from Γ, VASP relaxed nine starting distortions with PBEsol, in which none bound the hole, and then the likeliest of them with r²SCAN. In r²SCAN, at that k-point, the undistorted cell's highest filled orbital is 59% on Se, 22% on Ag, 9% on Sb and 9% on Bi, counting only what lies within spheres about the atoms.", "No self-trapped hole was found. From the likeliest starting structure it spread too far to count as localised in both functionals, even when the forces that it exerts on the atoms were artificially increased. So the trapping energy is given as 0. A large polaron, wider than the cell, isn't ruled out.", "A starting distortion around a single atom was calculated for Se, Ag, Bi and Sb."]}, "run_times": {"this_property": ["Our DFT code, r²SCAN DFPT Γ-point phonons, permittivity and Born charges with their ground state (16 atoms, 72 k-points, 7×7×7 k-mesh for the density and further k-points of its own for the field's response): 9.0 min on 16 vCPUs (Intel Xeon).", "Our DFT code, r²SCAN DFPT Γ-point phonons with their ground state (16 atoms, 6×6×6 k-mesh): 6.0 min on 16 vCPUs (Intel Xeon)."]}}